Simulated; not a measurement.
{"film": "amorphous InGaZnO₄ of low density (5.24 g/cm³)", "defect": "one H in an oxygen vacancy", "method": "Plane-wave PAW DFT in VASP 6.6.1, with the potentials In_d, Ga_d_GW, Zn, O and H, at 450 eV, in a periodic amorphous cell of about 72 metal atoms, made self-consistent at the one k-point (¼, ¼, ¼). Each run begins with a rough one in PBEsol, which in a charged cell gives a BRMIX warning, as it starts from neutral atoms. Every run is a single point at a structure that r²SCAN relaxed in our DFT code, in a cell that a learned potential had quenched. A defect's structure is a minimum from a search about one site. It needn't be the lowest there, nor its charge the stable one. The cell has one defect for about 100 O, and a uniform background cancels any charge. Its O are matched to the perfect film's by the least movement, which also names any vacant site, and a distance from the defect is from the nearest of that site and its H. r²SCAN and LAK are meta-GGAs, and HSE06 is a screened hybrid. A quadrupole coupling, as NMR sees it, is C_Q = eQV_zz/h, where V_zz is the largest principal value in size of the electric field gradient at the nucleus, with the atoms at rest and no spin. η is that tensor's asymmetry, from 0 to 1, and near 1 the sign of C_Q means little. Q is 2.85783 for ²H, −25.58 for ¹⁷O, 772 for ¹¹⁵In, 107 for ⁷¹Ga and 122 for ⁶⁷Zn, in mb (Pyykkö, Mol. Phys. 116, 1328, 2018), the last good to 8%. The cores are frozen, so their polarisation is left out. The atoms described are any H, any hydroxyl's O, the nearest metal to any H on metal and, where electrons are trapped, the nearby metal or pair of metals whose spheres gain most s electrons in r²SCAN. Beside an H, those must also match the metals that hold the electrons in our DFT code. If that leaves no O or no metal, the most changed one is added, which is that within 4 Å whose 1s level the defect moves most, up or down. In, Ga and Zn count as bonded to O within 2.65, 2.35 and 2.5 Å, and to H within 2.45, 2.2 and 2.25, and H to O within 1.3.", "film's_making": "The film is modelled by 8 cubic, periodic and stoichiometric cells of 168 atoms, with no surface and no hydrogen of their own. A learned potential cooled each from a melt, at 10 K/ps from 1,900 to 700 K, in a swollen box that it then released, which left it less dense, with wider voids. r²SCAN relaxed the cells to zero pressure, though a cube keeps a shear stress of about 1 GPa, and aged them: it put a vacancy (neutral, and +2) or a proton at each O, or a hydride beside each metal atom, relaxed, undid that and relaxed again, and kept any form that was over 0.04 eV lower with no O–O or metal–metal bond. A wider search can still find lower ones. A sputtered or ALD film isn't made so, and its structure may differ.", "known_errors": "Against PySCF's r²SCAN with all electrons in 11 small molecules, the gradients at In, Ga and Zn were on average 10 to 12% too small with the usual potentials, and 2 to 4% with semicore ones, which free the next s and p shells. With either they were about 4% too small at O, and 3% too large at H. In four cells of amorphous InGaZnO₄, semicore potentials raised In's by 10%, Ga's by 9% and Zn's by 4%. No value here is corrected for that. In five defects' cells with the usual potentials, a cutoff of 600 eV or four k-points moved an element's in r²SCAN by under 1% on average. No larger cell was tried, and no second code has repeated a film.", "lab_check": "Against seven measured couplings of Zn, Ga and O in crystalline oxides and hydroxides, r²SCAN's median miss was 20%, which misses our bar of 15%, LAK's 20% and HSE06's 18%. r²SCAN's were 20 to 26% too small at three Ga, 43% at the one Zn, and up to 17% too large at three O. With semicore potentials, which we tried afterwards, its median miss was 18%. We found none at In or H, or in a film.", "series": "Quadrupole couplings: single H atoms in oxygen vacancies in amorphous InGaZnO₄ of low density (5.24 g/cm³)", "cell": {"name": "cell 6, site 94", "atoms_with_no_defect": "In24 Ga24 Zn24 O96", "side_Å": 13.49, "film's_density_g/cm³": 5.24}, "charge": "+1", "hydrogen_is": "H on metal", "metals_about_the_vacant_site_in_the_perfect_film": "In2Ga", "atoms_within_4_Å_of_the_defect_or_described_below,_by_their_numbers_in_this_cell,_xyz_in_Å": "the vacant site: 0.32 0.75 0.47; H 167: 0.00 0.00 0.00; In 6: -1.58 0.26 0.97; In 14: 1.64 -0.83 0.49; O 163: 1.59 0.67 2.05; Ga 35: 0.73 2.45 1.52; O 157: -1.10 2.28 1.21; O 102: 2.22 2.64 0.26; O 145: -0.62 -0.69 -2.54; O 137: 1.05 -2.53 -0.51; O 101: 2.58 0.05 -1.24; O 147: -1.85 -1.77 1.34; Ga 30: 2.34 1.86 -1.38; O 82: -2.65 1.14 -0.69; O 78: 0.71 1.93 -2.38; In 12: -1.42 1.17 -2.54; In 17: 1.36 -0.37 -2.88; O 131: -1.50 0.07 3.12; In 22: -0.33 -2.72 -2.13; O 88: 0.36 2.67 3.38; In 7: 0.32 0.55 4.04; O 135: 0.66 4.44 1.29; Zn 65: -1.72 3.00 3.02; Ga 34: -1.30 -1.97 3.20; O 121: 3.37 -1.76 1.21; Zn 71: 3.37 0.89 3.06", "nuclei": [{"nucleus": "²H of atom 167", "is": "an H on metal", "neighbours_(and_how_many_O_each_metal_has)": "In at 1.87 Å (4 O), In at 1.90 Å (4 O); nearest O at 2.68 and 2.70 Å", "C_Q_MHz": {"r²SCAN": 0.059, "LAK": 0.062, "HSE06": 0.061}, "η": {"r²SCAN": 0.28, "LAK": 0.28, "HSE06": 0.29}}, {"nucleus": "¹⁷O of atom 121", "is": "the most changed O within 4 Å", "neighbours_(and_how_many_O_each_metal_has)": "Zn at 1.81 Å (3 O), Ga at 1.83 Å (4 O), In at 2.10 Å (4 O)", "from_the_defect_Å": 3.99, "in_the_perfect_film": "Ga at 1.79 Å (4 O), Zn at 1.87 Å (4 O), In at 2.15 Å (5 O)", "moved_from_there_Å": 0.39, "in_the_perfect_film_in_r²SCAN": {"C_Q_MHz": 3.96, "η": 0.57}, "C_Q_MHz": {"r²SCAN": 5.73, "LAK": 5.34, "HSE06": 5.94}, "η": {"r²SCAN": 0.11, "LAK": 0.13, "HSE06": 0.12}}, {"nucleus": "¹¹⁵In of atom 6", "is": "the nearest metal to an H on metal", "neighbours": "O at 2.08, 2.09, 2.16 and 2.16 Å; H at 1.87 Å; nearest metal Ga at 3.17 Å", "from_the_defect_Å": 1.87, "in_the_perfect_film": "O at 2.08, 2.11, 2.14, 2.15 and 2.19 Å; nearest metal Ga at 2.97 Å", "moved_from_there_Å": 0.1, "in_the_perfect_film_in_r²SCAN": {"C_Q_MHz": -231, "η": 0.97}, "C_Q_MHz": {"r²SCAN": -262, "LAK": -258, "HSE06": -280}, "η": {"r²SCAN": 0.94, "LAK": 0.93, "HSE06": 0.92}}], "other_atoms_within_4_Å": {"columns": "the atom (and its neighbours), its distance from the defect in Å, C_Q in MHz in the perfect film in r²SCAN, the same here in r²SCAN, LAK and HSE06, and η here in r²SCAN", "rows": ["In 14 (4 O and 1 H, was 5 O) 1.90 269 284 282 299 0.28", "O 163 (In2GaZn, was In2Zn2) 2.02 -1.79 2.66 2.51 2.73 0.59", "Ga 35 (5 O) 2.04 -21.2 10.7 10.7 -11.0 0.98", "O 157 (InGaZn, was InGaZn2) 2.22 -1.58 -3.28 -3.33 3.42 1.00", "O 102 (Ga3, was Ga3Zn) 2.69 -2.51 -3.74 -3.57 -3.85 0.81", "O 145 (In3) 2.70 5.70 5.93 5.46 6.20 0.48", "O 137 (In3) 2.79 4.72 4.68 4.27 4.93 0.60", "O 101 (In2Ga) 2.86 3.31 3.27 3.07 3.38 0.09", "O 147 (In2Ga) 2.89 4.80 4.95 4.49 5.25 0.20", "Ga 30 (4 O) 2.96 15.5 15.7 15.7 16.4 0.22", "O 82 (In2Zn2) 2.97 3.32 2.92 2.81 3.03 0.54", "O 78 (In3Ga) 3.11 3.75 3.68 3.41 3.92 0.71", "In 12 (5 O) 3.13 -387 -391 -389 -413 0.25", "In 17 (5 O) 3.21 226 221 219 231 0.70", "O 131 (In2GaZn) 3.28 -1.97 -2.02 -1.97 -2.15 0.69", "In 22 (6 O) 3.48 145 158 156 166 0.20", "O 88 (InGa2Zn) 3.48 2.71 2.70 2.54 2.74 0.88", "In 7 (6 O) 3.58 297 267 265 281 0.70", "O 135 (Ga3) 3.80 5.43 4.87 4.50 5.03 0.40", "Zn 65 (4 O) 3.96 36.5 29.2 29.7 29.9 0.74", "Ga 34 (5 O) 3.97 -8.1 -8.6 -8.8 -9.1 0.45", "Zn 71 (4 O, was 5 O) 4.00 -10.6 22.8 23.4 23.0 0.42"]}, "run_times": ["r²SCAN ground state, with core levels and field gradients, in VASP, 2 runs (168 atoms): 513 to 827 s each on 16 vCPUs (AMD EPYC, Intel Xeon).", "LAK ground state, with core levels and field gradients, in VASP (168 atoms): 1,317 s on 16 vCPUs (AMD EPYC).", "HSE06 ground state, with core levels and field gradients, in VASP (168 atoms): 2,466 s on 16 vCPUs (Intel Xeon)."]}